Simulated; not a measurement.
{"formula": "GeSb4Te7", "space_group": "P-3m1", "property": "infrared spectrum", "method": {"name": "r²SCAN+rVV10, from the harmonic vibrations at Γ and the Born charges, with the response to a field in r²SCAN", "program": "dft", "known_error": "In our tests of r²SCAN on 200 measured infrared and Raman lines of 41 crystals, half of the frequencies were within 1.6% and nine in ten within 7%, soft ones worst, but no intensity was compared with a measurement."}, "notes": ["By symmetry, the optical modes are 5A1g + 5Eg, seen in Raman spectra alone; and 6A2u + 6Eu, seen in infrared spectra alone.", "The lines are at their harmonic, transverse frequencies. Stability away from Γ wasn't calculated. Only some are described one by one, mostly the strongest. Intensities are areas, averaged over directions and for a mole of the formula as it's written. A relative one has the largest as 100, and is null where symmetry forbids the line. Brackets give the direction of the field that is absorbed. Only the main shares of the kinetic energy are given. A line with no motion named may still stretch bonds.", "The remaining notes are on the crystal's structure and ground state.", "Without spin–orbit coupling, a narrow gap in r²SCAN+rVV10 of a compound of Sb, Te, Hg or Tl can be too wide as well as too narrow.", "With spin–orbit coupling a gap in r²SCAN+rVV10 is usually too narrow, so it needn't be nearer the real one than the gap without."], "caution": "Some of these results are doubtful; see the notes after them.", "values": {"infrared_active_lines": 12, "strongest_line_cm-1": null}, "structure": {"cell": {"a": 4.269, "c": 24.073}, "sites": [["Ge", "1a", 0, 0, 0], ["Sb", "2d", "1/3", "2/3", 0.1527], ["Sb", "2d", "1/3", "2/3", 0.4176], ["Te", "1b", 0, 0, 0.5], ["Te", "2c", 0, 0, 0.2233], ["Te", "2d", "1/3", "2/3", 0.6532], ["Te", "2d", "1/3", "2/3", 0.9306]], "relaxed_in": "r²SCAN+rVV10", "starting_structure": "a calculated one from the Materials Project"}, "ground_state": {"method": "r²SCAN+rVV10", "program": "dft", "energy_above_hull_meV_per_atom": 2, "magnetic_order": "none"}, "notes_on_the_results": {"notes": ["The response to a field didn't converge with the k-points. The DFT code puts the error of ε∞ at 60. So the spectrum's numbers are only as calculated, and none but the number of lines counts as a value.", "Of the other modes, the infrared spectrum allows those at 24, 67, 89, 103, 117, 165 and 170 cm⁻¹, and forbids those at 34, 47, 49, 67, 102, 107, 114, 118 and 172 cm⁻¹.", "The Born charges, as means over directions and each element's atoms, are 7.29 for Ge, 7.49 for Sb and −5.32 for Te.", "The lowest frequency is too near zero to tell whether the crystal would distort, since for such a vibration a real one under 20 cm⁻¹ can't be told from an imaginary one.", "The polar mode at 10 cm⁻¹ is so soft that a small error in the forces would move it far.", "Spin–orbit coupling closes the gap in r²SCAN+rVV10, so these values, which leave it out, may be far off."]}, "run_times": {"this_property": ["r²SCAN+rVV10 finite-difference Γ-point phonons with their ground state, 2 runs (12 atoms): 3.8 min (144 k-points) and 10 min (450 k-points) on 16 vCPUs (AMD EPYC).", "r²SCAN DFPT permittivity and Born charges with their ground state (12 atoms, 144 k-points, 432-point k-mesh for the field's response in a reduced basis): 15 min on 16 vCPUs (AMD EPYC).", "r²SCAN DFPT permittivity and Born charges with their ground state (12 atoms, 450 k-points, 768-point k-mesh for the field's response in a reduced basis): 17 min on 32 vCPUs (Intel Xeon).", "Together these used 17 vCPU-hours."]}}